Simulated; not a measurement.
{"material": "Fm-3m ThGe(100) on P6₃/mmc Ta₂AlC(0001)", "family": "joints between two conductors", "design": {"substrate": "Ta2AlC", "film": "ThGe", "fit": 1}, "method": "One abrupt interface between two stoichiometric slabs in vacuum, at 0 K, with the film strained to the substrate. Indices are on the axes of each space group's standard setting. Each crystal was relaxed beforehand in r²SCAN+rVV10 in VASP. The learned potential PET-MAD ranked its faces and endings, and with D3 chose the arrangement, and but for magnetic metals and some other magnets set the film's thinning and inner displacements and each slab's far face, which DFT holds as they are. r²SCAN+rVV10 in our DFT code (PAW, 480 eV, dipole correction) relaxed up to 6 Å on each side of the interface, and the same atoms of each slab alone, for up to three pairs of endings. The values are those of the pair with the highest work of separation less the cost of its two cuts, which is the potential's less what the bare slabs gain in DFT.", "check_against_measurements": {"summary": "The works were compared with published values for 30 pairs. The 6 pairs of solid elements, whose values rest on estimated surface energies, were 0.27 J/m² off (root mean square), but the 24 of a metal on a carbide, nitride or boride, mostly measured as liquid drops and then raised by 28% (the median by which the solid metals' calculated surface energies exceed their liquids' measured surface tensions), were 1.3 J/m² too high on average, and their differences hardly beat predicting none (1.15 against 1.26 J/m²). The work functions of 41 faces, nearly all of elements, were 0.31 eV off, and 0.11 eV too low on average. Works between other compounds, and the distance, are unchecked. About a fifth of the library was added after this comparison: most of its magnets, ordered alloys and semimetals, every crystal of over 24 atoms, and those with Pr, Nd or a noble gas.", "properties": {"work of separation": {"bar": "missed, with an error in a change of 1.18 J/m², against a bar of 0.45 and 1.44 for predicting no change", "least_change_taken_as_resolved": "1.45 J/m²"}, "contact potential": {"bar": "missed, with an error in a change of 0.41 eV, against a bar of 0.30 and 0.82 for predicting no change", "least_change_taken_as_resolved": "0.45 eV"}}}, "warnings": ["Nothing tests how far the two crystals would react in time, or whether this interface could be grown. Other faces, endings or oxygen contents can give very different values."], "substrate": {"formula": "Ta2AlC", "space_group": "P6_3/mmc", "lattice_lengths_A": [3.068, 3.068, 13.912], "face": "(0001)", "cells_in_the_ending": 1, "outer_planes_before_relaxing": "Ta, C at 1.3 Å, Ta at 2.5 Å", "on_the_relaxed_bare_face": "each element's outermost atom lies at a depth of 0.0 Å for Ta, 1.2 Å for C and 4.7 Å for Al", "bare_work_function_eV": 5.15}, "film": {"formula": "ThGe", "space_group": "Fm-3m", "lattice_lengths_A": [6.074, 6.074, 6.074], "face": "(100)", "cells_in_the_ending": 1, "outer_planes_before_relaxing": "ThGe, ThGe at 3.0 Å", "on_the_relaxed_bare_face": "each element's outermost atom lies at a depth of 0.0 Å for Ge and 0.2 Å for Th", "note": "The lattice lengths are the unstrained crystal's, and the bare levels the strained film's.", "bare_work_function_eV": 3.91}, "fit": "7 cells of ThGe(100) on 16 of Ta₂AlC(0001), with [001] along [11-20], in 130.4 Å² and 184 atoms; the film is strained by +1.0% and +0.0% in the plane and +0.1% along its normal", "values": {"work_of_separation_J_per_m2": 3.32, "shortest_distance_across_A": 2.61, "contact_potential_eV": -1.24}, "standard_errors": {}, "definitions": {"work_of_separation_J_per_m2": "The energy to part the interface into two relaxed slabs, with the film still strained.", "shortest_distance_across_A": "The shortest distance between an atom of the substrate and one of the film.", "contact_potential_eV": "The film's work function less the substrate's, on the bare faces that join."}, "search": ["the learned potential PET-MAD, with D3's dispersion, relaxed 32 placings of 2 pairs of endings, and has a work of separation of 3.47 J/m² for this one", "Ta₂AlC ends, before relaxing and in one cell of its face, in Ta, C at 1.3 Å, Ta at 2.5 Å", "ThGe ends, before relaxing and in one cell of its face, in ThGe, ThGe at 3.0 Å"], "other_endings": ["in the same DFT with Ta₂AlC ending in Al, Ta at 2.2 Å, which ranks 1.20 J/m² behind: contact potential −0.38 eV and work of separation 2.21 J/m², with a bare work function of 4.29 eV for Ta₂AlC and Ge–Al nearest across (its joined cell's furthest atom, of Al, moved 0.37 Å)"], "bonding": "shortest distance across 2.61 Å (Ge–Ta, the film's atom first); contacts within 1.17 times their covalent radii and 0.7 Å of both atoms' shortest: Ge–Ta 13.8 per nm² at 2.61–3.34 Å, Th–Ta 11.5 per nm² at 2.87–3.57 Å", "structure": {"cell_A": [[-6.136, 0.0, 0.0], [-3.068, -21.255, 0.0], [0.0, 0.0, 38.4]], "symbols": "Al Ta C Ta Al Ta C Ta Al Ta C Ta Al Ta C Ta Al Ta C Ta Al Ta C Ta Al Ta C Ta Al Ta C Ta Al Ta C Ta Al Ta C Ta Al Ta C Ta Al Ta C Ta Al Ta C Ta Al Ta C Ta Al Ta C Ta Al Ta C Ta Al Ta C Ta Al Ta C Ta Al Ta C Ta Al Ta C Ta Al Ta C Ta Al Ta C Ta Al Ta C Ta Al Ta C Ta Al Ta C Ta Al Ta C Ta Al Ta C Ta Al Ta C Ta Al Ta C Ta Al Ta C Ta Al Ta C Ta Al Ta C Ta Th Ge Th Ge Th Ge Th Ge Th Ge Th Ge Th Ge Th Ge Th Ge Th Ge Th Ge Th Ge Th Ge Th Ge Th Ge Th Ge Th Ge Th Ge Th Ge Th Ge Th Ge Th Ge Th Ge Th Ge Th Ge Th Ge Th Ge Th Ge", "substrate_atoms": 128, "positions_from_the_learned_potential_A": [[-7.67, -16.83, 7.46], [-6.14, -17.71, 9.68], [-7.67, -18.6, 10.93], [-7.67, -16.83, 12.2], [-6.14, -17.71, 14.42], [-7.67, -16.83, 16.61], [-7.67, -18.58, 17.93], [-6.13, -17.61, 19.11], [-4.6, -16.83, 7.46], [-3.07, -17.71, 9.68], [-4.6, -18.6, 10.93], [-4.6, -16.83, 12.2], [-3.07, -17.71, 14.42], [-4.6, -16.83, 16.61], [-4.6, -18.58, 17.93], [-3.06, -17.63, 19.12], [-6.14, -14.18, 7.46], [-4.6, -15.05, 9.68], [-6.14, -15.94, 10.93], [-6.14, -14.17, 12.2], [-4.6, -15.06, 14.42], [-6.13, -14.18, 16.57], [-6.13, -15.91, 17.82], [-4.61, -15.02, 19.09], [-7.67, -11.52, 7.46], [-6.14, -12.4, 9.68], [-7.67, -13.28, 10.93], [-7.67, -11.51, 12.2], [-6.14, -12.4, 14.42], [-7.7, -11.51, 16.58], [-7.7, -13.28, 17.81], [-6.13, -12.41, 18.88], [-3.07, -14.18, 7.46], [-7.67, -15.05, 9.68], [-3.07, -15.94, 10.93], [-3.07, -14.17, 12.2], [-7.67, -15.06, 14.42], [-3.07, -14.16, 16.58], [-3.06, -15.91, 17.82], [-7.65, -15.02, 19.09], [-4.6, -11.52, 7.46], [-3.07, -12.4, 9.68], [-4.6, -13.28, 10.93], [-4.6, -11.51, 12.2], [-3.07, -12.4, 14.42], [-4.57, -11.51, 16.58], [-4.56, -13.28, 17.81], [-3.06, -12.41, 19.25], [-6.14, -8.86, 7.46], [-4.6, -9.74, 9.68], [-6.14, -10.63, 10.93], [-6.14, -8.86, 12.2], [-4.6, -9.74, 14.42], [-6.14, -8.85, 16.59], [-6.13, -10.62, 17.79], [-4.61, -9.8, 19.1], [-3.07, -8.86, 7.46], [-1.54, -9.74, 9.68], [-3.07, -10.63, 10.93], [-3.07, -8.86, 12.2], [-1.53, -9.74, 14.42], [-3.06, -8.86, 16.61], [-3.06, -10.65, 17.84], [-1.52, -9.8, 19.1], [-4.6, -6.2, 7.46], [-3.07, -7.08, 9.68], [-4.6, -7.97, 10.93], [-4.6, -6.2, 12.2], [-3.07, -7.08, 14.42], [-4.6, -6.19, 16.66], [-4.59, -8.01, 17.86], [-3.06, -7.16, 19.15], [-6.14, -3.55, 7.46], [-4.6, -4.43, 9.68], [-6.14, -5.31, 10.93], [-6.14, -3.54, 12.2], [-4.6, -4.43, 14.42], [-6.13, -3.55, 16.69], [-6.13, -5.33, 17.95], [-4.6, -4.5, 19.28], [-1.53, -6.2, 7.46], [-6.14, -7.08, 9.68], [-1.53, -7.97, 10.93], [-1.53, -6.2, 12.2], [-6.14, -7.08, 14.42], [-1.54, -6.19, 16.66], [-1.53, -8.01, 17.87], [-6.13, -7.19, 19.1], [-3.07, -3.55, 7.46], [-1.54, -4.43, 9.68], [-3.07, -5.31, 10.93], [-3.07, -3.54, 12.2], [-1.53, -4.43, 14.42], [-3.07, -3.56, 16.71], [-3.06, -5.35, 17.95], [-1.52, -4.5, 19.28], [-4.6, -0.89, 7.46], [-3.07, -1.77, 9.68], [-4.6, -2.66, 10.93], [-4.6, -0.89, 12.2], [-3.07, -1.77, 14.42], [-4.6, -0.88, 16.7], [-4.59, -2.69, 17.97], [-3.07, -1.74, 19.17], [-1.53, -0.89, 7.46], [-6.14, -1.77, 9.68], [-1.53, -2.66, 10.93], [-1.53, -0.89, 12.2], [-6.14, -1.77, 14.42], [-1.53, -0.88, 16.7], [-1.54, -2.69, 17.97], [-6.13, -1.81, 19.16], [-6.14, -19.49, 7.46], [-4.6, -20.37, 9.68], [-3.07, -0.0, 10.93], [-6.14, -19.48, 12.2], [-4.6, -20.37, 14.42], [-6.13, -19.5, 16.69], [-6.13, -21.24, 17.96], [-4.59, -20.32, 19.29], [-3.07, -19.49, 7.46], [-7.67, -20.37, 9.68], [-6.14, -0.0, 10.93], [-3.07, -19.48, 12.2], [-7.67, -20.37, 14.42], [-3.07, -19.49, 16.68], [-3.07, -21.23, 17.97], [-7.67, -20.32, 19.29], [-3.06, -0.28, 30.78], [-6.13, -0.28, 30.94], [-6.13, -0.28, 27.83], [-3.06, -0.28, 27.85], [-3.06, -0.27, 24.87], [-6.13, -0.29, 24.9], [-6.13, -0.44, 22.05], [-3.06, -0.22, 21.42], [-6.13, -3.32, 30.78], [-3.06, -3.31, 30.94], [-3.06, -3.31, 27.83], [-6.13, -3.31, 27.85], [-6.13, -3.32, 24.87], [-3.06, -3.3, 24.9], [-3.06, -3.18, 22.04], [-6.13, -3.39, 21.36], [-6.13, -9.39, 30.78], [-3.06, -9.39, 30.94], [-3.06, -9.39, 27.83], [-6.13, -9.38, 27.85], [-6.13, -9.36, 24.83], [-3.07, -9.34, 24.85], [-3.07, -9.35, 21.95], [-6.14, -9.21, 21.29], [-3.06, -6.35, 30.78], [-6.13, -6.35, 30.94], [-6.13, -6.35, 27.83], [-3.06, -6.35, 27.85], [-3.07, -6.3, 24.84], [-6.14, -6.33, 24.87], [-6.15, -6.26, 22.02], [-3.08, -6.1, 21.53], [-6.13, -15.46, 30.78], [-3.06, -15.46, 30.94], [-3.06, -15.46, 27.83], [-6.13, -15.46, 27.85], [-6.13, -15.49, 24.83], [-3.07, -15.5, 24.85], [-3.05, -15.48, 21.94], [-6.13, -15.61, 21.32], [-3.06, -12.42, 30.78], [-6.13, -12.42, 30.94], [-6.13, -12.42, 27.83], [-3.06, -12.42, 27.85], [-3.06, -12.42, 24.84], [-6.14, -12.42, 24.75], [-6.16, -12.42, 21.79], [-3.09, -12.41, 21.9], [-3.06, -18.5, 30.78], [-6.13, -18.49, 30.94], [-6.13, -18.5, 27.83], [-3.06, -18.49, 27.85], [-3.07, -18.55, 24.84], [-6.14, -18.51, 24.87], [-6.15, -18.6, 22.01], [-3.08, -18.8, 21.45]], "relaxed_positions_A": [[-7.67, -16.83, 7.46], [-6.14, -17.71, 9.68], [-7.67, -18.6, 10.93], [-7.67, -16.83, 12.2], [-6.14, -17.71, 14.42], [-7.68, -16.83, 16.61], [-7.67, -18.57, 17.95], [-6.14, -17.61, 19.1], [-4.6, -16.83, 7.46], [-3.07, -17.71, 9.68], [-4.6, -18.6, 10.93], [-4.6, -16.83, 12.2], [-3.07, -17.71, 14.42], [-4.59, -16.83, 16.61], [-4.6, -18.57, 17.94], [-3.07, -17.63, 19.12], [-6.14, -14.18, 7.46], [-4.6, -15.05, 9.68], [-6.14, -15.94, 10.93], [-6.14, -14.17, 12.2], [-4.6, -15.06, 14.42], [-6.13, -14.17, 16.58], [-6.14, -15.9, 17.83], [-4.63, -15.02, 19.1], [-7.67, -11.52, 7.46], [-6.14, -12.4, 9.68], [-7.67, -13.28, 10.93], [-7.67, -11.51, 12.2], [-6.14, -12.4, 14.42], [-7.69, -11.51, 16.6], [-7.7, -13.28, 17.84], [-6.14, -12.41, 18.94], [-3.07, -14.18, 7.46], [-7.67, -15.05, 9.68], [-3.07, -15.94, 10.93], [-3.07, -14.17, 12.2], [-7.67, -15.06, 14.42], [-3.07, -14.16, 16.6], [-3.07, -15.9, 17.85], [-7.65, -15.02, 19.1], [-4.6, -11.52, 7.46], [-3.07, -12.4, 9.68], [-4.6, -13.28, 10.93], [-4.6, -11.51, 12.2], [-3.07, -12.4, 14.42], [-4.58, -11.51, 16.6], [-4.57, -13.29, 17.84], [-3.07, -12.42, 19.26], [-6.14, -8.86, 7.46], [-4.6, -9.74, 9.68], [-6.14, -10.63, 10.93], [-6.14, -8.86, 12.2], [-4.6, -9.74, 14.42], [-6.13, -8.86, 16.61], [-6.14, -10.63, 17.82], [-4.61, -9.81, 19.11], [-3.07, -8.86, 7.46], [-1.54, -9.74, 9.68], [-3.07, -10.63, 10.93], [-3.07, -8.86, 12.2], [-1.53, -9.74, 14.42], [-3.07, -8.86, 16.65], [-3.07, -10.66, 17.88], [-1.52, -9.81, 19.11], [-4.6, -6.2, 7.46], [-3.07, -7.08, 9.68], [-4.6, -7.97, 10.93], [-4.6, -6.2, 12.2], [-3.07, -7.08, 14.42], [-4.6, -6.2, 16.68], [-4.59, -8.01, 17.91], [-3.07, -7.13, 19.19], [-6.14, -3.55, 7.46], [-4.6, -4.43, 9.68], [-6.14, -5.31, 10.93], [-6.14, -3.54, 12.2], [-4.6, -4.43, 14.42], [-6.13, -3.54, 16.67], [-6.13, -5.33, 17.94], [-4.62, -4.48, 19.24], [-1.53, -6.2, 7.46], [-6.14, -7.08, 9.68], [-1.53, -7.97, 10.93], [-1.53, -6.2, 12.2], [-6.14, -7.08, 14.42], [-1.54, -6.2, 16.68], [-1.54, -8.01, 17.91], [-6.14, -7.17, 19.09], [-3.07, -3.55, 7.46], [-1.54, -4.43, 9.68], [-3.07, -5.31, 10.93], [-3.07, -3.54, 12.2], [-1.53, -4.43, 14.42], [-3.07, -3.56, 16.72], [-3.07, -5.34, 17.98], [-1.51, -4.48, 19.24], [-4.6, -0.89, 7.46], [-3.07, -1.77, 9.68], [-4.6, -2.66, 10.93], [-4.6, -0.89, 12.2], [-3.07, -1.77, 14.42], [-4.6, -0.86, 16.7], [-4.6, -2.68, 17.97], [-3.07, -1.74, 19.17], [-1.53, -0.89, 7.46], [-6.14, -1.77, 9.68], [-1.53, -2.66, 10.93], [-1.53, -0.89, 12.2], [-6.14, -1.77, 14.42], [-1.53, -0.86, 16.7], [-1.53, -2.67, 17.97], [-6.14, -1.8, 19.14], [-6.14, -19.49, 7.46], [-4.6, -20.37, 9.68], [-3.07, -0.0, 10.93], [-6.14, -19.48, 12.2], [-4.6, -20.37, 14.42], [-6.14, -19.48, 16.7], [-6.14, -21.22, 17.98], [-4.59, -20.32, 19.28], [-3.07, -19.49, 7.46], [-7.67, -20.37, 9.68], [-6.14, -0.0, 10.93], [-3.07, -19.48, 12.2], [-7.67, -20.37, 14.42], [-3.07, -19.47, 16.68], [-3.07, -21.23, 17.97], [-7.68, -20.32, 19.28], [-3.07, -0.28, 30.83], [-6.13, -0.27, 31.0], [-6.13, -0.28, 27.89], [-3.07, -0.27, 27.91], [-3.07, -0.3, 24.89], [-6.14, -0.25, 24.95], [-6.14, -0.44, 22.06], [-3.07, -0.29, 21.45], [-6.13, -3.31, 30.83], [-3.06, -3.31, 31.0], [-3.06, -3.31, 27.89], [-6.14, -3.31, 27.91], [-6.14, -3.29, 24.91], [-3.07, -3.32, 24.96], [-3.07, -3.27, 22.05], [-6.14, -3.39, 21.34], [-6.13, -9.39, 30.83], [-3.06, -9.38, 31.0], [-3.06, -9.38, 27.89], [-6.14, -9.38, 27.91], [-6.13, -9.36, 24.86], [-3.07, -9.37, 24.92], [-3.07, -9.36, 21.95], [-6.13, -9.27, 21.32], [-3.07, -6.35, 30.83], [-6.13, -6.35, 31.0], [-6.13, -6.35, 27.89], [-3.07, -6.35, 27.91], [-3.07, -6.34, 24.86], [-6.14, -6.33, 24.93], [-6.14, -6.27, 22.01], [-3.07, -6.19, 21.67], [-6.13, -15.46, 30.83], [-3.06, -15.46, 31.0], [-3.06, -15.46, 27.89], [-6.14, -15.45, 27.91], [-6.13, -15.49, 24.84], [-3.07, -15.49, 24.9], [-3.07, -15.47, 21.93], [-6.13, -15.62, 21.35], [-3.07, -12.42, 30.83], [-6.13, -12.42, 31.0], [-6.13, -12.42, 27.89], [-3.07, -12.42, 27.91], [-3.07, -12.42, 24.84], [-6.13, -12.42, 24.81], [-6.14, -12.43, 21.81], [-3.07, -12.43, 21.93], [-3.07, -18.49, 30.83], [-6.13, -18.49, 31.0], [-6.13, -18.49, 27.89], [-3.07, -18.49, 27.91], [-3.07, -18.5, 24.88], [-6.13, -18.51, 24.94], [-6.13, -18.66, 22.03], [-3.07, -18.82, 21.45]], "largest_force_eV_per_A": 0.032}, "run_times": ["structure search with the learned potential PET-MAD and D3 (184 atoms): 167 s on 16 vCPUs (AMD EPYC).", "r²SCAN+rVV10 relaxation of a slab in our DFT code, 5 runs (56 to 184 atoms): 140 to 1,693 s each on 16 vCPUs (Intel Xeon).", "r²SCAN+rVV10 single point of a slab in our DFT code, 2 runs (184 atoms): 338 to 388 s each on 60 vCPUs (Intel Xeon).", "r²SCAN+rVV10 single point of a slab in our DFT code, 3 runs (56 to 128 atoms): 56 to 241 s each on 16 vCPUs (Intel Xeon)."]}